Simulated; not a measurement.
{"formula": "Zr2NiRuBi2", "space_group": "I-42d", "property": "lattice thermal conductivity", "of": {"temperature_K": 300}, "method": {"name": "the phonons' Boltzmann equation with three-phonon, four-phonon and isotope scattering, and wave-like tunnelling between branches, on forces from r²SCAN", "program": "The DFT code, phono3py 4.13 and FourPhonon 1.3, with our own scripts for the force constants", "known_error": "In our test of r²SCAN near 300 K on 44 crystals that are bonded in three dimensions, it lay typically 13% above single crystals' measured values and 50% above polycrystals', and one in ten was off by a factor of 2."}, "notes": ["The crystal is taken as perfectly ordered, and any mixing of its elements on one kind of site, as in a solid solution, would usually lower the conductivity, and greatly if their masses differ widely.", "The conductivity is a mean over directions, for the perfect lattice as it is at 0 K, whether or not that survives to this temperature.", "The force constants were fitted to the forces in 118 randomly displaced supercells, with Born charges found by perturbation theory with r²SCAN.", "The strongest bonds set the cubic forces' share, which says little of a loosely held atom.", "The carriers' medians are weighted by the heat that each mode carries, and that of the free path needn't be the product of the other two. These medians follow whichever modes still carry the heat, so more scattering can raise them.", "Branches are counted from the lowest at each wavevector.", "The phonons' mesh has 810 wavevectors, and a listed mode's share of the heat is that of all its equivalent wavevectors together. The modes nearest Γ also stand for the longer waves that the mesh misses, so their shares, and those of the lowest frequencies, depend on the mesh.", "Tunnelling between branches is in the conductivity, and is left out of the shares of the heat and of the medians.", "Wavevectors q are in the reciprocal axes of the conventional cell.", "The vibrations are calculated without spin–orbit coupling, which can shift them with such heavy atoms.", "The remaining notes are on the crystal's structure and ground state.", "Without spin–orbit coupling, the gap in r²SCAN of a compound of Pb, Bi or Po can be far wider than the real one, as it is in PbTe and Bi₂Te₃."], "structure": {"cell": {"a": 6.333, "c": 12.638}, "sites": [["Zr", "8d", 0.2538, 0.25, 0.125], ["Ni", "4a", 0, 0, 0], ["Ru", "4b", 0, 0, 0.5], ["Bi", "8d", 0.7592, 0.25, 0.125]], "relaxed_in": "r²SCAN", "starting_structure": "a calculated one from the Open Quantum Materials Database"}, "values": {"conductivity_W_per_m_K": 9.9, "conductivity_by_axis_W_per_m_K": {"a": 10, "b": 10, "c": 9.5}, "isotopically_pure_conductivity_W_per_m_K": 10, "conductivity_in_100_nm_grains_W_per_m_K": 5.6, "conductivity_by_axis_within_one_100_nm_grain_W_per_m_K": {"a": 5.8, "b": 5.8, "c": 5.3}, "frequency_below_which_heat_is_carried_in_100_nm_grains_cm-1": {"50%": 66, "90%": 150}, "percent_of_heat_by_the_lowest_three_branches_in_100_nm_grains": 62, "lattice_thermal_diffusivity_mm2_per_s": 5.3, "isochoric_heat_capacity_MJ_per_m3_K": 1.87, "heat_carriers": {"median_free_path_nm": 73, "median_speed_km_per_s": 2.3, "median_lifetime_ps": 31, "percent_of_heat_capacity_that_carries_half_the_heat": 1.8}, "frequency_below_which_heat_is_carried_cm-1": {"50%": 56, "90%": 101}, "percent_of_heat_by_frequency_cm-1": {"0 to 20": 7, "20 to 40": 19, "40 to 60": 31, "60 to 80": 21, "80 to 100": 11, "100 to 120": 4, "120 to 140": 0, "140 to 160": 3, "over 160": 4}, "percent_of_heat_by_branch": {"1": 24, "2": 24, "3": 27, "4": 3, "5": 4, "6": 1, "7 to 36": 17}, "modes_that_carry_the_most_heat": [{"branch": 3, "at": "q = (1/9, 0, 1/5)", "equivalent_wavevectors": 8, "frequency_cm-1": 35, "speed_km_per_s": 4.4, "lifetime_ps": 64, "percent_of_heat": 3.2}, {"branch": 3, "at": "q = (1/9, 1/9, 1/5)", "equivalent_wavevectors": 8, "frequency_cm-1": 43, "speed_km_per_s": 4.2, "lifetime_ps": 75, "percent_of_heat": 3.2}, {"branch": 3, "at": "q = (2/9, 1/9, 1/5)", "equivalent_wavevectors": 16, "frequency_cm-1": 62, "speed_km_per_s": 4.0, "lifetime_ps": 35, "percent_of_heat": 2.2}, {"branch": 3, "at": "q = (1/9, 0, 0)", "equivalent_wavevectors": 4, "frequency_cm-1": 28, "speed_km_per_s": 4.7, "lifetime_ps": 61, "percent_of_heat": 2.1}, {"branch": 3, "at": "q = (1/9, 0, 2/5)", "equivalent_wavevectors": 8, "frequency_cm-1": 54, "speed_km_per_s": 4.2, "lifetime_ps": 48, "percent_of_heat": 1.8}, {"branch": 1, "at": "q = (1/9, 0, 1/5)", "equivalent_wavevectors": 8, "frequency_cm-1": 18, "speed_km_per_s": 2.3, "lifetime_ps": 120, "percent_of_heat": 1.6}, {"branch": 1, "at": "q = (1/9, 0, 0)", "equivalent_wavevectors": 4, "frequency_cm-1": 13, "speed_km_per_s": 2.3, "lifetime_ps": 190, "percent_of_heat": 1.6}, {"branch": 2, "at": "q = (1/9, 0, 0)", "equivalent_wavevectors": 4, "frequency_cm-1": 14, "speed_km_per_s": 2.3, "lifetime_ps": 200, "percent_of_heat": 1.6}], "heat_capacity_weighted_anharmonic_linewidth_percent_of_frequency": 0.56, "cubic_forces_at_classical_thermal_displacements_percent_of_harmonic": 13, "four_phonon_percent_of_heat_carrying_phonons_scattering": 4, "tunnelling_percent_of_conductivity": 2}, "ground_state": {"method": "r²SCAN", "program": "dft", "energy_above_hull_meV_per_atom": 0, "magnetic_order": "none"}, "notes_on_the_results": {"notes": ["The conductivity would be 4% higher without four-phonon scattering, and unchanged in the relaxation-time approximation.", "Our own correction for the longest sound waves, which phono3py's mesh samples poorly, gives 8% of the conductivity.", "The grains' walls are taken to scatter every phonon. The conductivity in grains includes 0.24 W/(m K) of tunnelling, which was calculated again with the walls' scattering added to the modes' widths. The values by axis within one grain include tunnelling.", "By the fitted force constants, the lowest optical mode at Γ is 71 cm⁻¹, with 74% of its kinetic energy on Bi and 26% on Zr; and the lowest mode of the waves that double the cell, at the zone-boundary point q = (0, 0, 1), is 55 cm⁻¹, moving the atoms mostly perpendicular to c, with 62% of its kinetic energy on Bi, 20% on Zr and 12% on Ru. A mode can be low because its atoms are heavy, so these shares needn't show which atom is held most loosely.", "A separate calculation of its harmonic spectrum, by frozen waves, found no imaginary mode at its own wavevectors."]}, "run_times": {"this_property": ["Drawing of randomly displaced supercells: 1 s on 4 vCPUs (Intel Xeon).", "r²SCAN single point, 112 runs: from 8 s (36 atoms, 12 k-points) to 81 s (60 atoms, 12 k-points) on 16 vCPUs (AMD EPYC), summing to 44 min.", "r²SCAN single point, 10 runs (36 atoms, 9 k-points): 34 to 45 s each on 4 vCPUs (AMD EPYC), summing to 6.4 min.", "r²SCAN DFPT permittivity and Born charges with their ground state (12 atoms, 5×5×5 k-mesh, further k-points of its own for the field's response): 49 s on 16 vCPUs (AMD EPYC).", "phono3py and FourPhonon, phonon Boltzmann transport with three-phonon scattering and randomly sampled four-phonon processes, after a fit of force constants to given forces (12 atoms, 810 three-phonon q-points): 3.3 min on 16 vCPUs (AMD EPYC).", "Together these used 13 vCPU-hours."]}}